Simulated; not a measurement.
{"series": "Loss of I from SiIZ3 as a radical, in the gas", "what_changes": "the ligand Z, which stays", "about": "These values are gathered from the members' own records, and the series may have further members that aren't given here. A pair of members is compared in the methods that have both. The methods disagree on it if two put it in opposite orders, each by more than any stated margin, and it's otherwise too close to tell if one is within that margin. Signs are counted likewise. A percentage is null where the mean size is within the margin. Agreement between methods doesn't show that they're right.", "quantities": [{"quantity": "the reaction's enthalpy at 298 K, in kJ/mol", "methods_and_checks": ["Single points, in Gaussian bases, on PBE0-D3(BJ) structures, with shared vibrational and spin–orbit terms. CCSD(T) is in a triple-zeta basis, with MP2's correction to quadruple zeta. A member may never have been made. The check that follows covers only the members that are marked as within it. On 36 measured main-group bond enthalpies (nearly all to H, halogens or alkyls, and none of them to Ga or In), ωB97M-V is off by a mean of 10 kJ/mol (3.1%), and passes the marks that were set beforehand."], "members": [{"member": "SiH3I (Z = H)", "note": "It's within the check.", "ωB97M-V": 300.9, "PBE0-D3(BJ)": 301.0, "r²SCAN-D4": 293.3, "ωB97M(2)": 308.7, "CCSD(T)": 303.2}, {"member": "SiMe3I (Z = Me)", "note": "It's within the check.", "ωB97M-V": 338.3, "PBE0-D3(BJ)": 333.5, "r²SCAN-D4": 326.7, "ωB97M(2)": 345.3, "CCSD(T)": 339.7}, {"member": "SiF3I (Z = F)", "note": "It's within the check.", "ωB97M-V": 325.2, "PBE0-D3(BJ)": 320.7, "r²SCAN-D4": 316.5, "ωB97M(2)": 329.5, "CCSD(T)": 328.5}, {"member": "SiCl3I (Z = Cl)", "note": "It's within the check.", "ωB97M-V": 294.8, "PBE0-D3(BJ)": 292.5, "r²SCAN-D4": 283.7, "ωB97M(2)": 304.4, "CCSD(T)": 300.1}, {"member": "SiI4 (Z = I)", "note": "It's within the check.", "ωB97M-V": 262.9, "PBE0-D3(BJ)": 262.6, "r²SCAN-D4": 251.2, "ωB97M(2)": 275.0, "CCSD(T)": 269.9}, {"member": "SiI(NMe2)3 (Z = NMe2, dimethylamido)", "note": "It's within the check.", "ωB97M-V": 343.7, "PBE0-D3(BJ)": 337.6, "r²SCAN-D4": 326.9, "ωB97M(2)": 349.8, "CCSD(T)": 346.2}, {"member": "SiI(OMe)3 (Z = OMe, methoxo)", "note": "It's within the check.", "ωB97M-V": 346.2, "PBE0-D3(BJ)": 341.1, "r²SCAN-D4": 332.7, "ωB97M(2)": 351.8, "CCSD(T)": 349.6}], "agreement": {"margin": 4.0, "all methods": {"on_each_member's_sign": {"agree": 7, "disagree": 0}, "on_each_pair's_order": {"agree": 18, "disagree": 0, "too_close_to_tell": 3}}, "PBE0-D3(BJ) against ωB97M-V": {"on_each_member's_sign": {"agree": 7, "disagree": 0}, "on_each_pair's_order": {"agree": 20, "disagree": 0, "too_close_to_tell": 1}, "mean_difference": -3.29, "mean_absolute_difference_as_percent_of_the_mean_size": 1.0, "mean_absolute_difference_in_changes_between_members_as_percent_of_their_mean_size": 8.0}, "r²SCAN-D4 against ωB97M-V": {"on_each_member's_sign": {"agree": 7, "disagree": 0}, "on_each_pair's_order": {"agree": 19, "disagree": 0, "too_close_to_tell": 2}, "mean_difference": -11.6, "mean_absolute_difference_as_percent_of_the_mean_size": 3.7, "mean_absolute_difference_in_changes_between_members_as_percent_of_their_mean_size": 9.8}, "ωB97M(2) against ωB97M-V": {"on_each_member's_sign": {"agree": 7, "disagree": 0}, "on_each_pair's_order": {"agree": 20, "disagree": 0, "too_close_to_tell": 1}, "mean_difference": 7.5, "mean_absolute_difference_as_percent_of_the_mean_size": 2.4, "mean_absolute_difference_in_changes_between_members_as_percent_of_their_mean_size": 8.6}, "CCSD(T) against ωB97M-V": {"on_each_member's_sign": {"agree": 7, "disagree": 0}, "on_each_pair's_order": {"agree": 19, "disagree": 0, "too_close_to_tell": 2}, "mean_difference": 3.6, "mean_absolute_difference_as_percent_of_the_mean_size": 1.1, "mean_absolute_difference_in_changes_between_members_as_percent_of_their_mean_size": 6.2}}}, {"quantity": "the length of the bond that breaks, in Å", "methods_and_checks": ["Relaxed in PBE0-D3(BJ), in the DFT code. On 33 measured gas-phase bond lengths, PBE0-D3(BJ) is off by a mean of 0.009 Å (0.5%), and passes the marks that were set beforehand."], "members": [{"member": "SiH3I (Z = H)", "PBE0-D3(BJ)": 2.44}, {"member": "SiMe3I (Z = Me)", "PBE0-D3(BJ)": 2.475}, {"member": "SiF3I (Z = F)", "PBE0-D3(BJ)": 2.384}, {"member": "SiCl3I (Z = Cl)", "PBE0-D3(BJ)": 2.411}, {"member": "SiI4 (Z = I)", "PBE0-D3(BJ)": 2.431}, {"member": "SiI(NMe2)3 (Z = NMe2, dimethylamido)", "PBE0-D3(BJ)": 2.524}, {"member": "SiI(OMe)3 (Z = OMe, methoxo)", "PBE0-D3(BJ)": 2.46}]}]}